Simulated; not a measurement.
{"formula": "Ti2Ir", "space_group": "I4/mmm", "property": "plasma frequency and Fermi velocity", "method": {"name": "r²SCAN", "program": "The DFT code and BoltzTraP2 26.3.1", "known_error": "In our tests on 28 metals, its plasma frequencies missed the measured ones by 13% in the median and were mostly too high, most of all in the magnets Fe and FeSn, at 1.7 and 2.6 times the measured."}, "notes": ["BoltzTraP2 interpolated the bands from 387 irreducible k-points. The sums over the Fermi surface are at 300 K, without spin–orbit coupling. The plasma frequency is Drude's, unscreened. All electrons are taken to have one mean free path λ, which isn't calculated. Correlations that make electrons heavier are left out."], "caution": "The crystal's structure or ground state is in some doubt; see the notes after the results.", "structure": {"cell": {"a": 3.061, "c": 9.756}, "sites": [["Ti", "4e", 0, 0, 0.3378], ["Ir", "2a", 0, 0, 0]], "relaxed_in": "r²SCAN", "starting_structure": "a calculated one, made by putting other elements into a structure from the Materials Project or the Crystallography Open Database and relaxing it with the learned potential PET-OMat"}, "values": {"plasma_frequency_eV": 4.0, "rms_fermi_velocity_1e5_m_per_s": 4.92, "resistivity_times_mean_free_path_1e-16_ohm_m2": 15.2, "lowest_plasma_frequency_eV": 3.21, "highest_plasma_frequency_eV": 4.34, "resistivity_times_mean_free_path_along_best_axis_1e-16_ohm_m2": 13.0, "resistivity_times_mean_free_path_along_worst_axis_1e-16_ohm_m2": 22.8}, "ground_state": {"method": "r²SCAN", "program": "dft", "energy_above_hull_meV_per_atom": 0, "magnetic_order": "none"}, "notes_on_the_results": {"notes": ["The plasma frequency is 4.34 eV in the ab plane and 3.21 along c, with a root mean square of 4.00.", "The resistivity times λ is 13.0 × 10⁻¹⁶ Ω m² in the ab plane and 22.8 along c, with a harmonic mean of 15.2.", "The remaining notes are on the crystal's structure and ground state.", "Learned potentials relaxed some other structures of this formula and put them higher, and DFT didn't calculate them, so one may still be lower."]}, "run_times": {"this_property": ["r²SCAN single point with band energies, 3 runs (3 atoms, 972 k-points): from 7 s (bands at 161 k-points) to 8 s (bands at 320 k-points) on 4 vCPUs (AMD EPYC), summing to 23 s.", "BoltzTraP2, band interpolation and Boltzmann transport, 2 runs (3 atoms): 5 s (3 bands, 161 irreducible k-points) and 6 s (4 bands, 387 irreducible k-points) on 4 vCPUs (AMD EPYC).", "Together these used 2.3 vCPU-minutes."]}}